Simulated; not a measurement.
{"formula": "CaMg5Ag2", "space_group": "Immm", "property": "relaxed structure and formation energy", "method": {"name": "r²SCAN", "program": "dft", "known_error": "On alloys and other crystals with few anions or none in our tests, it missed measured formation enthalpies by 0.05 eV per atom and volumes by 1.5% on average. Its competing phases and elements may have used any of our builds. Put on one zero, their energies agreed within 0.13 meV per atom in nine of ten, but about one magnetic run in fifty ended in another state."}, "notes": ["The hull is built from a list of measured and predicted phases of these elements, in the same method. Most of those were relaxed by a learned potential and then loosely by DFT, which in a few left the potential's cell as it was.", "In our tests the cohesive energies of 22 transition metals missed by 0.4 eV per atom on average, and a compound carries its elements' errors in proportion.", "The states at the Fermi level are averaged over about 0.1 eV.", "A label such as Mg1 counts that element's sites, in the structure's order.", "The formation energy is relative to fcc Ca, hcp Mg and fcc Ag.", "Our list of phases has no other structure of this formula, so none was compared."], "values": {"formation_energy_eV_per_atom": -0.134, "energy_above_hull_meV_per_atom": 38, "cohesive_energy_eV_per_atom": 2.18, "band_gap_eV": 0.0, "states_at_fermi_level_per_eV_per_atom": 0.44, "unenhanced_sommerfeld_coefficient_mJ_per_K2_per_mol_of_atoms": 1.04, "density_g_per_cm3": 3.35, "volume_Å3_per_atom": 23.35, "magnetic_order": "none", "dimensions_of_bonding": 3, "is_polar": false, "nearest_neighbours_Å": {"Mg–Ag": 2.75, "Ca–Ag": 3.23}, "neighbours": {"Ca": "4 Ag at 3.23 Å and 8 Mg at 3.76 Å", "Mg1": "2 Ag at 2.75 Å (180° apart) and 8 Mg at 3.10 Å", "Mg2": "3 Ag (1 at 2.78 and 2 at 2.88 Å), 6 Mg at 3.07 to 3.24 Å and 2 Ca at 3.76 Å", "Ag": "7 Mg (1 at 2.75, 2 at 2.78 and 4 at 2.88 Å) and 2 Ca at 3.23 Å"}, "lowest_mixture_of_other_formulas": [{"formula": "CaMg2Ag", "space_group": "Cmcm", "share_of_atoms": 0.5, "formation_energy_eV_per_atom": -0.213, "structure_is_from": "OQMD"}, {"formula": "Mg26Ag7", "space_group": "Fm-3", "share_of_atoms": 0.344, "formation_energy_eV_per_atom": -0.117, "structure_is_from": "the Materials Project"}, {"formula": "Mg2Ag", "space_group": "Fd-3m", "share_of_atoms": 0.156, "formation_energy_eV_per_atom": -0.16, "structure_is_from": "Alexandria"}], "energy_above_that_mixture_meV_per_atom": 38}, "structure": {"cell": {"a": 4.231, "b": 8.492, "c": 10.398}, "sites": [["Ca", "2a", 0, 0, 0], ["Mg", "2d", 0.5, 0, 0.5], ["Mg", "8l", 0, 0.1873, 0.3442], ["Ag", "4j", 0.5, 0, 0.2353]], "relaxed_in": "r²SCAN", "before_relaxation": {"source": "a calculated one from the Alexandria database", "space_group": "Immm", "cell": {"a": 4.45, "b": 8.403, "c": 10.195}, "sites": [["Ca", "2a", 0, 0, 0], ["Mg", "2d", 0.5, 0, 0.5], ["Mg", "8l", 0, 0.1835, 0.3426], ["Ag", "4j", 0.5, 0, 0.2323]]}}, "notes_on_the_results": {"notes": ["DFT reaches this structure both by itself and after a learned potential has taken the relaxation's first steps. No distortion of lower symmetry was looked for, except any that an order of spins or orbitals brings, so the crystal may be unstable against one.", "No moments survive from a start with parallel spins."]}, "run_times": {"relaxation_and_ground_state": ["The learned potential PET-MAD, first guess at the structure, which DFT may not use (8 atoms): 21 s on 4 vCPUs (Intel Xeon).", "r²SCAN single point, 5 runs (8 atoms): from 9 s (160 k-points, light settings) to 19 s (540 k-points) on 4 vCPUs (AMD EPYC), summing to 67 s.", "r²SCAN relaxation, 2 runs (8 atoms): 11 s (288 k-points, 6 steps) and 15 s (540 k-points, 5 steps) on 16 vCPUs (AMD EPYC).", "r²SCAN relaxation, 2 runs (8 atoms, 80 k-points): 11 s (2 steps) and 13 s (5 steps) on 4 vCPUs (AMD EPYC).", "r²SCAN single point with band energies (8 atoms, 288 k-points, bands at 192 k-points): 12 s on 16 vCPUs (AMD EPYC).", "Together these used 18 vCPU-minutes."]}}